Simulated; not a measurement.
{"formula": "Na5RuO5", "space_group": "C2/m", "property": "magnetic ground state among collinear orders", "method": {"name": "r²SCAN", "program": "dft", "known_error": "On insulators without a U in our tests, it told rightly whether a magnet has a net moment or is an antiferromagnet in 124 of 135, missed measured ordered moments by 0.4 μB on average, and gave an order to 9 of 22 that really have none. Its competing phases and elements may have used any of our builds. Put on one zero, their energies agreed within 0.13 meV per atom in nine of ten, but about one magnetic run in fifty ended in another state."}, "notes": ["The moments are spins alone, and a site's is that within a sphere whose radius is about 0.4 of its atom's shortest bond. That holds only a third to three quarters of a 4d or 5d ion's spin.", "A label such as O1 counts that element's sites, in the structure's order."], "caution": "Some of these results are doubtful; see the notes after them.", "structure": {"cell": {"a": 10.608, "b": 4.328, "c": 6.333, "beta": 108.53}, "sites": [["Na", "2a", 0, 0, 0], ["Na", "4i", 0.3049, 0, 0.1808], ["Na", "4i", 0.3221, 0, 0.6419], ["Ru", "2c", 0, 0, 0.5], ["O", "2d", 0, 0.5, 0.5], ["O", "4i", 0.1318, 0, 0.3456], ["O", "4i", 0.1419, 0, 0.7908]], "relaxed_in": "r²SCAN", "starting_structure": "a calculated one from the Alexandria database"}, "values": {"magnetic_order": "antiferromagnetic", "kind_of_order_is_decided_in_this_method": true, "net_moment_μB_per_formula_unit": 0.0, "site_moments_μB": {"Ru": [1.57, -1.57], "O1": [0.06, -0.06], "O2": [0.18, -0.18], "O3": [0.16, -0.16]}, "list_of_orders": [{"order": "the ground state's order (spins opposed in none of the Ru–Ru pairs at 4.33 Å, all at 5.73 Å and all at 6.33 Å)", "energy_meV_per_magnetic_atom": -9.1}, {"order": "spins opposed in none of the Ru–Ru pairs at 4.33 Å, all at 5.73 Å and none at 6.33 Å", "energy_meV_per_magnetic_atom": -5.3}, {"order": "spins opposed in none of the Ru–Ru pairs at 4.33 Å, none at 5.73 Å and all at 6.33 Å", "energy_meV_per_magnetic_atom": -4.3}, {"order": "parallel spins", "energy_meV_per_magnetic_atom": 0}, {"order": "spins opposed in all of the Ru–Ru pairs at 4.33 Å, half at 5.73 Å and all at 6.33 Å", "energy_meV_per_magnetic_atom": 0.8}]}, "ground_state": {"method": "r²SCAN", "program": "dft", "energy_above_hull_meV_per_atom": 60}, "notes_on_the_results": {"notes": ["By their coarse meshes of k-points, the list's energies can be several meV off.", "Spins are parallel out to 4.33 Å, and opposed in all of the Ru–Ru pairs at 5.73 Å and in all at 6.33 Å. The pairs that O bridges at over 140° are Ru–O–Ru at 4.33 Å (180°), all parallel.", "This is the lowest state found from seven collinear starts. The list's distances and energies, per Ru, are from rougher runs with fewer k-points, on the structure relaxed from parallel spins. With the full k-points, and relaxed only where that promised a gain, this state lies 9.0 meV per Ru below parallel spins. Relaxing this order promised next to no gain, so its structure is the one to which the parallel start relaxed. The list leaves out further states, from +4.2 up.", "Without a U, the gap in r²SCAN of a compound with moments on an open d shell can be several times too narrow.", "The ground state leaves out spin–orbit coupling, which is strong on Ru, and can change or remove the moments, and with them the order and any gap."]}}